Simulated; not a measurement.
{"formula": "AgCuZrTe3", "space_group": "C2/m", "property": "surface energy and band edges", "of": {"face": "(1 0 0)", "termination": "Cu, with Te at 0.57 Å beneath it as cut"}, "method": {"name": "r²SCAN+rVV10 on a slab, with HSE06 for the band edges that are marked so", "program": "dft", "known_error": "In our tests on ten faces, ionisation energies were on average 0.4 eV off in HSE06 and 0.8 in r²SCAN, and up to 1.1 and 1.7 too low (MgO), and seven faces' affinities 0.3 and 0.4 eV off on average, and up to 0.9 and 1.2; the surface energy is untested."}, "notes": ["The cut breaks 6.4 Cu–Te (2.68 Å) bonds per nm², besides 3.2 Cu–Cu (2.67 Å) contacts, for the two new faces together.", "The slab is bare and stoichiometric. A learned potential (PET-OMat) chose its cut and starting positions, from which r²SCAN+rVV10 relaxed it, with its middle held. A reconstruction may have been missed.", "The remaining notes are on the crystal's structure and ground state.", "r²SCAN+rVV10 puts Cu's and Ag's filled d levels too high, so such a compound's gap is typically 0.6 to 1.1 eV too narrow, and can close.", "With spin–orbit coupling a gap in r²SCAN+rVV10 is usually too narrow, so it needn't be nearer the real one than the gap without."], "structure": {"cell": {"a": 20.537, "b": 4.095, "c": 7.612, "beta": 95.57}, "sites": [["Ag", "4i", 0.2038, 0, 0.4486], ["Cu", "4i", 0.4562, 0, 0.8586], ["Zr", "4i", 0.1453, 0, 0.0577], ["Te", "4i", 0.0716, 0, 0.3452], ["Te", "4i", 0.2542, 0, 0.7998], ["Te", "4i", 0.4149, 0, 0.1685]], "relaxed_in": "r²SCAN+rVV10", "starting_structure": "a calculated one, made by putting other elements into a structure from the Materials Project or the Crystallography Open Database and relaxing it with the learned potential PET-OMat", "slab": {"atoms": 36, "thickness_A": 30.7, "surface_cell": {"a": 4.1, "b": 7.61, "gamma": 90.0}}}, "values": {"surface_energy_J_per_m2": 0.37, "ionisation_energy_eV": 4.8, "electron_affinity_eV": 4.42, "ionisation_energy_hse06_eV": 4.97, "electron_affinity_hse06_eV": 4.28, "gap_at_face_eV": 0.38, "tensile_surface_stress_averaged_over_directions_N_per_m": -0.3, "outer_atoms_move_out_from_slab_middle_A": {"Cu": -0.4}}, "ground_state": {"method": "r²SCAN+rVV10", "program": "dft", "energy_above_hull_meV_per_atom": 0, "magnetic_order": "none"}, "notes_on_the_results": {"notes": ["The values leave out spin–orbit coupling, which takes the crystal's gap from 0.38 to 0.26 eV, and can move both band edges."]}, "run_times": {"this_property": ["The learned potential PET-OMat, first guess at the structure, which DFT may not use (12 atoms): 10 s on 4 vCPUs (AMD EPYC).", "The learned potential PET-OMat, screening and relaxations of candidate slabs, 3 runs (at most 128 atoms): from 39 s (1 face) to 4.4 min (14 faces) on 16 vCPUs (AMD EPYC), summing to 6.8 min.", "r²SCAN+rVV10 relaxation in a fixed cell, 2 runs (12 k-points, cell with vacuum): 4 s (24 atoms, 5 steps) and 5 s (36 atoms, 6 steps) on one H100 GPU.", "r²SCAN+rVV10 relaxation in a fixed cell, 4 runs (cell with vacuum): from 38 s (36 atoms, 12 k-points, 4 steps) to 2.3 min (60 atoms, 12 k-points, 6 steps) on 16 vCPUs (Intel Xeon), summing to 4.3 min.", "r²SCAN+rVV10 single point, 6 runs: from 26 s (12 atoms, 112 k-points) to 81 s (24 atoms, 8 k-points, cell with vacuum) on 4 vCPUs, summing to 5.9 min.", "r²SCAN+rVV10 single point, 6 runs: from 8 s (12 atoms, 112 k-points) to 76 s (60 atoms, 14 k-points, cell with vacuum) on 16 vCPUs, summing to 3.6 min.", "r²SCAN+rVV10 single point with band energies, 3 runs (cell with vacuum): from 69 s (36 atoms, 28 k-points, bands at 26 k-points) to 5.2 min (60 atoms, 14 k-points, bands at 24 k-points) on 16 vCPUs (Intel Xeon), summing to 9.0 min.", "r²SCAN+rVV10 single point with band energies, 2 runs (12 atoms, bands at 1 k-point): 15 s (80 k-points) and 42 s (64 k-points) on 4 vCPUs (Intel Xeon).", "HSE06 single point with band energies (12 atoms, 64 k-points, bands at 3 k-points): 55 s on 16 vCPUs (Intel Xeon).", "HSE06 single point (12 atoms, 64 k-points): 1.9 min on 16 vCPUs (AMD EPYC 9R45).", "HSE06 single point, 3 runs (cell with vacuum): from 2.5 min (24 atoms, 12 k-points) to 4.9 min (36 atoms, 4 k-points) on 16 vCPUs (Intel Xeon), summing to 11 min.", "Together these used 10 vCPU-hours and 10 s of an H100.", "These runs were for 3 cuts of its faces together."]}}